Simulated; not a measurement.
{"formula": "Ba3ZnON2", "space_group": "P4/mmm", "property": "point defect", "of": {"defect": "N on O's site"}, "method": {"name": "HSE06 supercell at one k-point, with the atoms held where r²SCAN left them after a search in PBEsol, and corrected for its size", "program": "VASP 6.6.1, with our DFT code for the band gap and the permittivities, and pydefect 0.10.1 for the correction"}, "notes": ["Charges from +1 to −1 were calculated, in a supercell of 56 atoms whose images lie 11.6 Å apart. There, at one mean-value k-point, away from Γ, VASP relaxed ten defect structures with PBEsol, and then, with r²SCAN, the best at each charge that the defect held. A relaxation stops, often at its first step in the second functional, once it is predicted to gain under 4 meV more in the first or 8 meV in the second, and that gain is counted. One that runs out of steps may have up to 50 meV left. The size correction (after Kumagai and Oba) uses a static permittivity of 53 to 56 by axis.", "Only the nearest neighbours are listed, so longer bonds may be left out.", "A shallow level's depth isn't the hybrid's own, since the model takes its mass and permittivity from the study in r²SCAN."], "caution": "Some of these results are doubtful; see the notes after them.", "structure": {"cell": {"a": 4.107, "c": 9.167}, "sites": [["Ba", "1a", 0, 0, 0], ["Ba", "2h", 0.5, 0.5, 0.2818], ["Zn", "1b", 0, 0, 0.5], ["O", "1c", 0.5, 0.5, 0], ["N", "2g", 0, 0, 0.3011]], "relaxed_in": "r²SCAN", "starting_structure": "a calculated one from the Materials Project"}, "values": {"host_band_gap_eV": 1.29, "stable_charges": [0, -1], "transition_levels": [{"charges": "0/-1", "above_valence_band_eV": 0.0, "below_conduction_band_eV": 1.29, "kind": "shallow acceptor"}]}, "ground_state": {"method": "r²SCAN", "program": "our DFT code", "energy_above_hull_meV_per_atom": 9, "magnetic_order": "none"}, "notes_on_the_results": {"notes": ["VASP then ran HSE06 on two of the defect's structures and on the perfect cell, with the atoms held. Those are the states that were stable in r²SCAN or might become so, and the hybrid hasn't tested any other charge. The valence-band top is the perfect cell's highest level, moved by r²SCAN's step from its k-point to the true top, and the gap of 1.3 eV is HSE06's by our DFT code.", "As the Fermi level rises through the gap, the defect's charge goes from 0 to −1. (0/−1) is shallow: no deeper state of its hole was found, and a hydrogen-like model with a calculated band mass of 0.77 free-electron masses binds it by under 0.01 eV. No positive state was found to be stable in the gap.", "Counting from the valence-band top, the study from r²SCAN's energies, in the same gap, has (0/−1) shallow, under 0.01 eV from the valence-band top by a hydrogen-like model.", "At a charge of −1, it has 6 Ba at 2.61 to 2.87 Å, where O had 6 Ba at 2.58 to 2.90 Å.", "In HSE06 some of the charge is in a band at a charge of 0, so that state is left out.", "These further numbers aren't settled. A state at a charge of 0 isn't counted, since some of the charge is in a band. If it is counted, then by HSE06's own states, at 0 and −1, (0/−1) lies 0.09 eV inside the valence band. The energy of so spread a hole depends on the cell. At its one k-point, the perfect crystal's highest filled level lies 0.25 eV below the valence-band top, and the hole gains up to 0.11 eV by exchange with itself.", "The remaining notes are on the crystal's structure and ground state.", "At its size, the gap in r²SCAN is typically 20 to 40% too narrow, by our tests, and can be under half the real one."], "on_the_method": {"known_error": "This sort of defect wasn't checked systematically, but donors' levels deeper than 0.1 eV were 0.3 eV from measured ones on average, and anion vacancies' 0.5 eV."}}, "run_times": {"this_property": ["Our DFT code, r²SCAN single point (7 atoms, 64 k-points): 7 s on 4 vCPUs (Intel Xeon).", "Our DFT code, HSE06 single point with band energies (7 atoms, 147 k-points, bands at 2 k-points): 57 s on 16 vCPUs (Intel Xeon).", "Our DFT code, r²SCAN single point with band energies (7 atoms, 128 k-points, bands at 4 k-points): 9 s on 4 vCPUs (Intel Xeon).", "Our DFT code, r²SCAN DFPT Γ-point phonons, permittivity and Born charges with their ground state (7 atoms, 256 k-points, further k-points of its own for the field's response): 50 s on 16 vCPUs (AMD EPYC).", "Our DFT code, r²SCAN DFPT Γ-point phonons with their ground state (7 atoms, 968 k-points): 51 s on 16 vCPUs (AMD EPYC).", "pydefect, finite-size charge corrections, 11 runs: 1 to 3 s each on 4 vCPUs, summing to 24 s.", "Its runs, timed or not, include those on the perfect crystal, and the semilocal search for the defect's structures."]}}